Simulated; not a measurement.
{"formula": "LiCl", "space_group": "Fm-3m", "property": "the electronic and static permittivities, Born charges and optical vibrations at Γ", "method": {"name": "the dielectric response, starting from the crystal as relaxed in r²SCAN+rVV10", "program": "our DFT code", "run_in": "r²SCAN+rVV10", "as_run": ["Our DFT code calculated the response to a field by perturbation theory in r²SCAN, and the vibrations at Γ from displacements in r²SCAN+rVV10, for the relaxed crystal."], "by_quantity": ["birefringence: r²SCAN, of the electrons alone, at long wavelengths; in size", "electronic permittivity: r²SCAN", "refractive index: r²SCAN, of the electrons alone, at long wavelengths"], "in_general": "Perturbation theory gives the electronic permittivity and, except in most magnets, the Born charges. Where it can't take the ground state's functional, another stands in. Harmonic vibrations give the ions' part. Against measurements, r²SCAN's electronic permittivity was typically 5% off (HSE06's 2%), at worst 31% high or 66% low, and the top frequency 3%. Across 120 crystals, r²SCAN's static permittivity was typically 4% off below 20, and 21% above. Our DFT code gives the electrons' response and force constants. A repeat uses VASP. Our own scripts take slopes where runs give only forces or Berry phases, impose symmetry and sum rules, find the modes, and apply Gonze and Lee's formulas."}, "notes": ["Our DFT code calculated the response to a field by perturbation theory in r²SCAN, and the vibrations at Γ from displacements in r²SCAN+rVV10, for the relaxed crystal."], "structure": {"cell": {"a": 5.08}, "sites": [["Li", "4a", 0, 0, 0], ["Cl", "4b", 0.5, 0.5, 0.5]], "relaxed_in": "r²SCAN+rVV10", "starting_structure": "a measured one from the Crystallography Open Database"}, "values": {"electronic_permittivity": "2.85 (in r²SCAN)", "static_permittivity": 11.0, "refractive_index": "1.688 (in r²SCAN)", "birefringence": "0 (in r²SCAN)", "lowest_optical_vibration_at_Γ_in_cm⁻¹": 208, "highest_vibration_at_Γ_without_the_longitudinal_shift_in_cm⁻¹": 208, "highest_vibration_at_Γ_with_the_longitudinal_shift_in_cm⁻¹": 409}, "notes_on_the_results": {"notes": ["Electronic permittivity ε∞, with the ions held: 2.85. Well below the gap and above the vibrations, the mean gives a refractive index of 1.688.", "Born charges in e, as means over directions: Li +1.17, Cl −1.17.", "Static permittivity, with the ions free and the cell held: 11.0. The ions' part comes from the vibration at 208 cm⁻¹, whose kinetic energy is 84% Li and 16% Cl.", "Optical vibrations at Γ, without the longitudinal shift, in cm⁻¹: 208* (×3). Those marked * are infrared-active. With the field that a long polar wave brings, the highest frequency in any direction is 409 cm⁻¹."]}, "run_times": {"this_calculation": ["Our DFT code, r²SCAN+rVV10 finite-difference Γ-point phonons with their ground state (2 atoms, 7×7×7 k-mesh): 16 s on 4 vCPUs (Intel Xeon).", "Our DFT code, r²SCAN DFPT permittivity and Born charges with their ground state (2 atoms, 7×7×7 k-mesh): 6 s on 4 vCPUs (Intel Xeon).", "Together these used 88 vCPU-seconds."]}}